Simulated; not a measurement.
{"formula": "FePt", "space_group": "Pmma", "property": "electric field gradients and quadrupole couplings", "method": {"name": "r²SCAN", "program": "dft", "known_error": "These runs use the DFT code's usual PAW data, as the ground state did."}, "notes": ["The gradients are for atoms at rest. Vzz is the tensor's principal value of largest size.", "Spin–orbit coupling is left out, which can move the gradients at and beside Pt. In our tests it moved some heavy elements' by next to nothing, and Bi's in Bi₂Se₃ by over half.", "We haven't compared a gradient at Pt with measurement, so the known error doesn't cover it.", "The gradients are those of the magnetic state, whose order, uneven filling of the orbitals or slight distortion can give a site a gradient or an asymmetry that the structure's symmetry forbids. Where it makes a site's atoms differ, the largest is given.", "The remaining notes are on the crystal's structure and ground state.", "r²SCAN puts the magnetic metals Cr, Fe and Co too low in energy beside many of their compounds, so one that has been made can seem unstable, most of all where that element is among its competing phases.", "r²SCAN can give a metal moments that are too large, or that the real one lacks, and can choose the wrong order."], "caution": "Some of these results are doubtful; see the notes after them.", "structure": {"cell": {"a": 4.456, "b": 2.716, "c": 4.627}, "sites": [["Fe", "2e", 0.25, 0, 0.1864], ["Pt", "2f", 0.25, 0.5, 0.6902]], "relaxed_in": "r²SCAN", "starting_structure": "a calculated one from the Alexandria database"}, "values": {"sites": {"Fe": {"Vzz_1e21_V_per_m2": -3.71, "asymmetry": 0.41}, "Pt": {"Vzz_1e21_V_per_m2": -6.76, "asymmetry": 0.74, "Vzz_axis": "along b (towards a neighbouring Pt)"}}}, "ground_state": {"method": "r²SCAN", "program": "dft", "energy_above_hull_meV_per_atom": 40, "magnetic_order": "ferromagnetic"}, "notes_on_the_results": {"notes": ["By Löwdin's projections in the DFT code, Pt's d orbitals hold 9.07 electrons, and dxy + dx²−y² − (dxz + dyz)/2 − dz² is +0.05, with z along the axis of Vzz. These counts move charge from anions to cations, so they compare only between sites with like neighbours, and to about 0.03 electron. A positive imbalance makes Vzz more positive, but uneven p orbitals, which aren't counted, often outweigh it.", "The gradient at Pt is what is left of large parts that cancel.", "At Fe, a coarser mesh of k-points may change the gradient by up to a quarter, or by 0.04 × 10²¹ V/m² where it is small.", "The remaining notes are on the crystal's structure and ground state.", "The crystal lies 40 meV per atom above another structure of this formula, a measured one (COD 1540807) in space group P4/mmm."]}, "run_times": {"this_property": ["r²SCAN single point with electric field gradients (4 atoms, 17,748 k-points, spin-polarised): 2.2 min on 16 vCPUs (Intel Xeon).", "r²SCAN single point with electric field gradients on a coarser k-mesh as a check (4 atoms, 6,864 k-points, spin-polarised): 37 s on 16 vCPUs (Intel Xeon).", "r²SCAN single point (4 atoms, 3,740 k-points, spin-polarised): 57 s on 16 vCPUs (AMD EPYC).", "Together these used 61 vCPU-minutes."]}}